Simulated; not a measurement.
{"formula": "C14H10N2O4PtS4", "space_group": "P-1", "property": "effective masses", "method": {"name": "r²SCAN+rVV10 without spin–orbit coupling or phonons, as the bare bands' conductivity masses, averaged over each edge's carriers at 300 K", "program": "The DFT code and BoltzTraP2 26.3.1"}, "notes": ["A carrier's mass is the harmonic mean over directions.", "The distance to the next band is the least at one k-point, among the states within 0.1 eV of the edge.", "Spin–orbit coupling on its heavy atoms can change the masses markedly.", "Values are capped at 50 mₑ. A heavier mass is only rough, and the interpolation's noise can make it far too light.", "Coordinates of k are in the reciprocal axes of the conventional cell."], "caution": "Some of these results are doubtful; see the notes after them.", "values": {"electron_mass_mₑ": 1.4, "electron_masses_by_direction_mₑ": {"at 14° from the normal to the bc plane": 0.68, "at 11° from [01−1]": 2.2, "at 11° from [111]": 7.4}, "electron_density_of_states_mass_mₑ": 2.3, "effective_density_of_conduction_states_at_300_K_per_cm3": 9e+19, "conduction_bottom_at": "zone-boundary point k = (0.5, 0.5, 0.5)", "distance_to_the_next_conduction_band_eV": 0.69, "hole_mass_mₑ": 6.8, "hole_masses_by_direction_mₑ": {"at 11° from a": 3.0, "at 10° from c": 9.8, "normal to the ac plane": "over 50"}, "hole_density_of_states_mass_mₑ": 8.4, "effective_density_of_valence_states_at_300_K_per_cm3": 6.1e+20, "valence_top_at": "zone-boundary point k = (0.5, 0, 0)", "distance_to_the_next_valence_band_eV": 0.12}, "structure": {"cell": {"a": 7.104, "b": 8.093, "c": 8.235, "alpha": 83.3, "beta": 68.8, "gamma": 63.22}, "sites": [["N", "2i", 0.0165, 0.6821, 0.3689], ["H", "2i", 0.1005, 0.4803, 0.7004], ["H", "2i", 0.1351, 0.2507, 0.5285], ["H", "2i", 0.1444, 0.8409, 0.4304], ["H", "2i", 0.2415, 0.3768, 0.037], ["H", "2i", 0.4942, 0.7161, 0.1769], ["Pt", "1a", 0, 0, 0], ["C", "2i", 0.0386, 0.555, 0.2638], ["C", "2i", 0.1766, 0.7376, 0.339], ["C", "2i", 0.2294, 0.4791, 0.1188], ["C", "2i", 0.371, 0.6656, 0.1957], ["C", "2i", 0.3996, 0.5362, 0.0797], ["C", "2i", 0.4306, 0.7896, 0.6525], ["C", "2i", 0.4895, 0.9253, 0.7167], ["O", "2i", 0.3267, 0.0751, 0.3659], ["O", "2i", 0.4287, 0.314, 0.475], ["S", "2i", 0.1704, 0.7919, 0.7632], ["S", "2i", 0.3008, 0.0675, 0.8993]], "relaxed_in": "r²SCAN+rVV10", "starting_structure": "a measured one from the Crystallography Open Database"}, "ground_state": {"method": "r²SCAN+rVV10", "program": "dft", "energy_above_hull_meV_per_atom": 223, "magnetic_order": "none"}, "notes_on_the_results": {"notes": ["Holes, whose edge lies at the zone-boundary point k = (0.5, 0, 0): 3.01 mₑ at 11° from a, 9.84 at 10° from c and 160 normal to the ac plane, with a harmonic mean of 6.81. Their density-of-states mass, with all bands and valleys, is 8.36 mₑ. At the edge's own wavevector, the next band lies 0.34 eV lower. Among the states within 0.1 eV of the edge, that vertical distance falls to about 0.12 eV.", "HSE06 puts the valence top at zone-boundary point k = (0.5, 0.5, 0.5), so the holes' masses may differ from these.", "The gap of these bands, 0.92 eV, is well under HSE06's with spin–orbit coupling, 1.60, so their edges may be other states than the real ones, or have other shapes.", "The remaining notes are on the crystal's structure and ground state.", "In our tests on crystals of molecules, so narrow a gap in r²SCAN+rVV10 was typically 25 to 40% narrower than HSE06's."], "on_the_method": {"known_error": "We have no test on crystals of molecules or on bands as narrow as its holes', whose masses depend strongly on the functional, and whose real carriers often hop as small polarons."}}, "run_times": {"this_property": ["r²SCAN+rVV10 single point with band energies, 5 runs (35 atoms, 80 k-points): from 11 s (bands at 76 k-points) to 45 s (bands at 320 k-points) on 16 vCPUs, summing to 2.7 min.", "BoltzTraP2, band interpolation and Boltzmann transport (35 atoms, 3 bands, 602 irreducible k-points): 5 s on 4 vCPUs (AMD EPYC).", "Together these used 44 vCPU-minutes."]}}